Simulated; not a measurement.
{"series": "Decomposition of Al(C2H5)(L)2 in the gas", "what_changes": "the ligand L", "about": "These values are gathered from the members' own records, and the series may have further members that aren't given here. A pair of members is compared in the methods that have both. The methods disagree on it if two put it in opposite orders, each by more than any stated margin, and it's otherwise too close to tell if one is within that margin. Signs are counted likewise. A percentage is null where the mean size is within the margin. Agreement between methods doesn't show that they're right.", "quantities": [{"quantity": "log10 of the forward rate per second of the first step of decomposition, or of a ceiling on it, at 300 °C", "methods_and_checks": ["Single points in Gaussian bases in the DFT code, on PBE0-D3(BJ) structures, for the single steps that a search with the learned potential OrbMol-v2 found likeliest. Saddles have transition-state theory's rates, and bonds that break without one a ceiling, from rejoining at every collision. The rates are for 10 Pa of the vapour in 100 Pa of N2, and are forward ones alone, so less is lost where the products rejoin. Surfaces, chains and routes of several steps aren't counted, and can be far faster. Against 5 measured rates of silanes' and aluminium alkyls' eliminations at high pressure, the rates were off by a mean factor of 18.1 in ωB97M-V, 19.8 in PBE0-D3(BJ) and 86.0 in r²SCAN-D4. As free-energy barriers, in ωB97M-V, 8 differences between them of over 0.2 eV (0.68 on average) were 29% off, and 100% had the right sign. So ωB97M-V missed our pass mark (tenfold, with differences under 50% off and 85% right in sign). No transition metal's rate was checked, nor the slowing at low pressure."], "members": [{"member": "Al(C2H5)Br2", "note": "In ωB97M-V at 300 °C the fastest is Al(C2H5)Br2 → AlHBr2 + C2H4, which has the rate of its saddle. It's for single molecules, with no oligomer counted.", "ωB97M-V": -1.6, "PBE0-D3(BJ)": -1.0, "r²SCAN-D4": -0.2, "ωB97M(2)": -2.1, "CCSD(T)": -1.8}, {"member": "Al(C2H5)Cl2", "note": "In ωB97M-V at 300 °C the fastest is Al(C2H5)Cl2 → AlHCl2 + C2H4, which has the rate of its saddle. It's for single molecules, with no oligomer counted.", "ωB97M-V": -1.9, "PBE0-D3(BJ)": -1.3, "r²SCAN-D4": -0.4, "ωB97M(2)": -2.4, "CCSD(T)": -2.2}, {"member": "Al(C2H5)F2", "note": "In ωB97M-V at 300 °C the fastest is Al(C2H5)F2 → AlHF2 + C2H4, which has the rate of its saddle. It's for single molecules, with no oligomer counted.", "ωB97M-V": -3.0, "PBE0-D3(BJ)": -2.4, "r²SCAN-D4": -1.2, "ωB97M(2)": -3.5, "CCSD(T)": -3.3}, {"member": "Al(C2H5)I2", "note": "In ωB97M-V at 300 °C the fastest is Al(C2H5)I2 → AlHI2 + C2H4, which has the rate of its saddle. It's for single molecules, with no oligomer counted.", "ωB97M-V": -1.1, "PBE0-D3(BJ)": -0.6, "r²SCAN-D4": 0.3, "ωB97M(2)": -1.5, "CCSD(T)": -1.3}], "agreement": {"margin": 0.5, "all methods": {"on_each_member's_sign": {"agree": 1, "disagree": 0, "too_close_to_tell": 3}, "on_each_pair's_order": {"agree": 4, "disagree": 0, "too_close_to_tell": 2}}, "PBE0-D3(BJ) against ωB97M-V": {"on_each_member's_sign": {"agree": 4, "disagree": 0}, "on_each_pair's_order": {"agree": 4, "disagree": 0, "too_close_to_tell": 2}, "mean_difference": 0.575, "mean_absolute_difference_as_percent_of_the_mean_size": 30.3, "mean_absolute_difference_in_changes_between_members_as_percent_of_their_mean_size": 5.0}, "r²SCAN-D4 against ωB97M-V": {"on_each_member's_sign": {"agree": 1, "disagree": 0, "too_close_to_tell": 3}, "on_each_pair's_order": {"agree": 4, "disagree": 0, "too_close_to_tell": 2}, "mean_difference": 1.53, "mean_absolute_difference_as_percent_of_the_mean_size": 80.3, "mean_absolute_difference_in_changes_between_members_as_percent_of_their_mean_size": 21.7}, "ωB97M(2) against ωB97M-V": {"on_each_member's_sign": {"agree": 4, "disagree": 0}, "on_each_pair's_order": {"agree": 4, "disagree": 0, "too_close_to_tell": 2}, "mean_difference": -0.475, "mean_absolute_difference_as_percent_of_the_mean_size": 25.0, "mean_absolute_difference_in_changes_between_members_as_percent_of_their_mean_size": 5.0}, "CCSD(T) against ωB97M-V": {"on_each_member's_sign": {"agree": 4, "disagree": 0}, "on_each_pair's_order": {"agree": 4, "disagree": 0, "too_close_to_tell": 2}, "mean_difference": -0.25, "mean_absolute_difference_as_percent_of_the_mean_size": 13.2, "mean_absolute_difference_in_changes_between_members_as_percent_of_their_mean_size": 6.7}}}]}